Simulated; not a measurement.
{"guest": "Ta", "face": "RuAl(100)", "about": "Ta in place of Al, from the face inwards. That bears on whether it gathers at the face of a growing film of RuAl, or is buried in it. The face was cut from the crystal with a = 2.99 Å, with Al outermost.", "method": "Plane-wave PAW DFT in VASP 6.6.1, with its usual datasets at 450 eV. rev-vdW-DF2 made the structures, from the proposals of the learned potential PET-MAD. RPBE, BEEF-vdW and r²SCAN+rVV10 are single points on those, with all lengths scaled to each one's own lattice. The face is an ideal one, in a small cell with no other defect, and energies are electronic unless they say otherwise. The slab is Al40Ru32, 11.8 Å thick with its lowest 24 atoms held, in a cell of 0.72 nm² by 25.5 Å. Its k-mesh is 3×3 for structures and 4×4 shifted for energies, which are extrapolated from a Gaussian smearing of 0.2 eV, and have a dipole correction. The slab's runs have no spin, and each state was tested for a magnet from one start in rev-vdW-DF2. Against rev-vdW-DF2's, lengths are +1.0% in RPBE, +0.6% in BEEF-vdW, -0.4% in r²SCAN+rVV10. The guest is counted from solid Ta, and the atom that it replaces from solid Al, which needn't be in equilibrium with this compound.", "search": "One Al atom was replaced in each of 3 of its planes. At each site, PET-MAD relaxed 32 starts up to 1.5 Å off the site, and DFT the lowest one or two that stayed within 2.4 Å of it and left the other atoms on theirs. Any structure in which whole planes of the film had slid was set aside, even if lower, since these values are for the unfaulted film. The guest may be lower between the atoms, on top of the face, or where a neighbour has filled the site, none of which is sought here, and nor is any barrier.", "known_errors": ["Our check against measurements, mostly quoted ones, had only lone atoms in pure metals, with no halogen and only two on a lattice site. It added the interstitials' zero-point energies. For the deepest H's energy against the enthalpy of solution in the bulk, in 14 cases (H), rev-vdW-DF2 was off by a mean 0.11 eV (24% of their mean size), and by 21% in the changes between them, which met our mark. The first figure is 42% in RPBE, 52% in BEEF-vdW and 23% in r²SCAN+rVV10. For the face's state against the deepest, beside the enthalpy of segregation, in 15 cases (C, S, Si and H), rev-vdW-DF2 was off by a mean 0.29 eV (23% of their mean size), and by 56% in the changes between them, which missed our mark. The first figure is 25% in RPBE, 25% in BEEF-vdW and 30% in r²SCAN+rVV10. Those on a lattice site were off by 0.70 eV (50%) and 0.75 eV (79%), against measurements that we had marked beforehand as weak.", "In random samples, the differences between a case's states and tops moved by a mean 0.01 eV (1% of their mean size) and at most 0.10 eV, in 174 cases, with two more k-points each way in rev-vdW-DF2. Lone atoms' formation energies then moved by a mean 0.01 eV (1% of their mean size) and at most 0.14 eV, in 171 cases. The Bader charges' grid wasn't tested.", "Our DFT code, a second code with its own datasets, differed on the energies between states and tops by a mean 0.02 eV (1% of their mean size) and at most 0.14 eV, in 122 cases, and in r²SCAN+rVV10 by a mean 0.02 eV (1% of their mean size) and at most 0.15 eV, in 122 cases. It didn't repeat the formation energies.", "On lattice sites, a larger slab moved those differences in rev-vdW-DF2 by a mean 0.11 eV (13% of their mean size) and at most 0.53 eV, in 18 cases, and the formation energies by a mean 0.09 eV (5% of their mean size) and at most 0.59 eV, in 20 cases.", "Between the atoms, a larger slab moved those differences in rev-vdW-DF2 by a mean 0.08 eV (4% of their mean size) and at most 0.37 eV, in 9 cases, and the formation energies by a mean 0.05 eV (4% of their mean size) and at most 0.20 eV, in 9 cases.", "With three times the starts, on the same potential, 1 of 119 states and 1 of 15 tops were new or over 0.05 eV lower."], "sites": [{"site_under_the_outermost_atoms_Å": 0.0, "the_guest_lies": "in the site", "formation_energy_eV": {"rev-vdW-DF2": 1.02, "RPBE": 0.87, "BEEF-vdW": 1.01, "r²SCAN+rVV10": 1.05, "range": "0.18 eV, 18% of their mean size", "signs": "agree"}, "energy_over_that_at_5.8_Å_eV": {"rev-vdW-DF2": 1.49, "RPBE": 1.36, "BEEF-vdW": 1.44, "r²SCAN+rVV10": 1.62, "range": "0.26 eV, 18% of their mean size", "signs": "agree"}, "in_rev-vdW-DF2": {"move_off_the_site_Å": 0.09, "height_over_the_clean_face's_outermost_atoms_Å": 0.09, "nearest_neighbours_Å": {"Ru": [2.49, 2.49, 2.49, 2.49], "Al": [2.94, 3.03, 3.03, 3.03, 3.03]}, "bader_charge_e": 0.84, "largest_move_of_a_film_atom_Å": 0.07, "it_and_its_neighbours_Å": "Ta 0.00 0.00 0.09; Ru 2.11 0.00 -1.23; Ru 0.00 2.11 -1.24; Ru 0.00 -2.11 -1.24; Ru -2.11 0.00 -1.24; Al 0.00 0.00 -2.85; Al -2.14 2.14 0.05; Al 2.14 2.14 0.05; Al -2.14 -2.14 0.05; Al 2.14 -2.14 0.05"}}, {"site_under_the_outermost_atoms_Å": 2.8, "the_guest_lies": "in the site", "formation_energy_eV": {"rev-vdW-DF2": -0.25, "RPBE": -0.28, "BEEF-vdW": -0.2, "r²SCAN+rVV10": -0.29, "range": "0.09 eV, 35% of their mean size", "signs": "agree"}, "energy_over_that_at_5.8_Å_eV": {"rev-vdW-DF2": 0.22, "RPBE": 0.21, "BEEF-vdW": 0.22, "r²SCAN+rVV10": 0.27, "range": "0.06 eV, 26% of their mean size", "signs": "agree"}, "in_rev-vdW-DF2": {"move_off_the_site_Å": 0.03, "height_over_the_clean_face's_outermost_atoms_Å": -2.85, "nearest_neighbours_Å": {"Ru": [2.6, 2.6, 2.6, 2.6, 2.69, 2.69, 2.69, 2.69], "Al": [2.92, 2.95, 3.01, 3.01, 3.01, 3.01]}, "bader_charge_e": 1.25, "largest_move_of_a_film_atom_Å": 0.08, "it_and_its_neighbours_Å": "Ta 0.00 0.00 -2.85; Ru 2.15 0.00 -4.30; Ru 0.00 2.15 -4.30; Ru 0.00 -2.15 -4.30; Ru -2.15 0.00 -4.30; Ru -2.13 0.00 -1.20; Ru 0.00 2.13 -1.20; Ru 0.00 -2.13 -1.20; Ru 2.13 0.00 -1.20; Al 0.00 0.00 0.08; Al 0.00 0.00 -5.79; Al -2.13 2.13 -2.79; Al -2.13 -2.13 -2.79; Al 2.13 -2.13 -2.79; Al 2.13 2.13 -2.79"}}, {"site_under_the_outermost_atoms_Å": 5.8, "the_guest_lies": "in the site", "formation_energy_eV": {"rev-vdW-DF2": -0.47, "RPBE": -0.49, "BEEF-vdW": -0.43, "r²SCAN+rVV10": -0.57, "range": "0.14 eV, 29% of their mean size", "signs": "agree"}, "in_rev-vdW-DF2": {"move_off_the_site_Å": 0.03, "height_over_the_clean_face's_outermost_atoms_Å": -5.77, "nearest_neighbours_Å": {"Ru": [2.63, 2.63, 2.63, 2.63, 2.63, 2.63, 2.63, 2.63], "Al": [3.0, 3.01, 3.01, 3.01, 3.01, 3.01]}, "bader_charge_e": 1.25, "largest_move_of_a_film_atom_Å": 0.07, "it_and_its_neighbours_Å": "Ta 0.00 0.00 -5.77; Ru 2.14 0.00 -7.29; Ru 0.00 -2.14 -7.29; Ru -2.14 0.00 -7.29; Ru 0.00 2.14 -7.29; Ru -2.14 0.00 -4.24; Ru 0.00 2.14 -4.24; Ru 0.00 -2.14 -4.24; Ru 2.14 0.00 -4.24; Al 0.00 0.00 -2.76; Al 2.13 -2.13 -5.77; Al -2.13 2.13 -5.77; Al -2.13 -2.13 -5.77; Al 2.13 2.13 -5.77; Al 0.00 0.00 -8.78"}}], "run_times": ["rev-vdW-DF2 single points on a crystal at several volumes in VASP, 3 runs (1 to 2 atoms): 364 to 398 s each on 16 vCPUs (AMD EPYC).", "RPBE single points on a crystal at several volumes in VASP, 3 runs (1 to 2 atoms): 19 to 29 s each on 16 vCPUs (AMD EPYC).", "BEEF-vdW single points on a crystal at several volumes in VASP, 3 runs (1 to 2 atoms): 347 to 386 s each on 16 vCPUs (AMD EPYC).", "r²SCAN+rVV10 single points on a crystal at several volumes in VASP, 3 runs (1 to 2 atoms): 96 to 100 s each on 16 vCPUs (AMD EPYC).", "a search with the learned potential PET-MAD, 4 runs (72 atoms): 42 to 66 s each on 16 vCPUs (AMD EPYC, Intel Xeon).", "rev-vdW-DF2 relaxation of a slab in VASP, with the learned potential PET-MAD choosing the steps, 5 runs (72 atoms): 796 to 1,344 s each on 16 vCPUs (AMD EPYC, Intel Xeon).", "rev-vdW-DF2 single point on a slab in VASP, with Bader's charges by critic2, 4 runs (72 atoms): 653 to 898 s each on 16 vCPUs (AMD EPYC, Intel Xeon).", "RPBE, BEEF-vdW and r²SCAN+rVV10 single points on a slab in VASP, 4 runs (72 atoms): 2,437 to 3,484 s each on 16 vCPUs (AMD EPYC, Intel Xeon).", "rev-vdW-DF2 test for spin in VASP, 4 runs (72 atoms): 2,073 to 2,876 s each on 16 vCPUs (AMD EPYC)."]}